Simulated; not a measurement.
{"material": "amorphous SiO₂/largely crystalline HfO₂ with an oxide layer of 50% Be and 50% V", "family": "dipole layers between amorphous silica and largely crystalline hafnia", "design": {"dopant": "V", "codopant": "Be", "share": 50}, "added_cations_1e14_per_cm2": {"Be": 3.63, "V": 3.63}, "method": "Learned potentials made this structure. NEP89 quenched the two films, and PET-MAD relaxed them, and then, with every mass set to 25 u, melted the middle of the stack at 5000 K, held it at 3200 K for 4.5 ps, cooled it to 1400 K in 9 ps and then to 100 K, and relaxed it. r²SCAN at 500 eV (PAW, Γ point, dipole correction) then relaxed it for up to 12 steps, towards 0.12 eV/Å. Atoms tagged 0 stayed where the potentials put them, and those tagged 2 moved as one body. The undoped stacks' and crystalline oxides' values were calculated beforehand in the DFT code, with the same PAW files. A threshold shift is the vacuum step of a blank, which is the same stack with a layer of HfO₂, less this stack's.", "check_against_measurements": "This method missed its check: for six elements, differences between mean shifts were 0.32 V off, where 0.25 was allowed and predicting no change gives 0.44. That supports a large change's direction, and not its size. The other quantities are unchecked. No measured shift was compared for Be. No measured shift was compared for V.", "limits": "There is no silicon channel, gate metal or fixed charge, and the layer was put at the interface by hand. The potentials have no explicit long-range electrostatics. PET-MAD's energies favour large dipoles more than r²SCAN's do, so it probably exaggerates differences between layers. The slab's free faces can set its gap. The melt's height is fixed by an assumed volume for each oxide, which the added thickness mostly repeats.", "note": "This is one small glass. Its step scatters from glass to glass by 0.6 to 1.2 V, depending on the layer, so only the mean of many is a prediction. A state's shares are as the DFT code divides it among the atoms, and another division would give other shares.", "zero_of_the_shifts": "The blank only adds HfO₂ to HfO₂, which should shift nothing, yet its vacuum step lies 0.26 ± 0.05 V from that of the stack with no layer, for an unknown cause. So the zero of these shifts is unsure by about that much, and those from the blank were mostly more negative than the measured ones.", "threshold_shift_of_all_cells_V": {"mean": 0.004, "standard_error": 0.084, "cells": 123, "mean_from_the_stack_with_no_layer": 0.261}, "r2SCAN": {"vacuum_step_hafnia_less_silica_eV": -1.578, "slab_gap_eV": 2.082, "highest_filled_state_shares": {"Si": 0.0, "O": 0.95, "Hf": 0.05, "Be": 0.0, "V": 0.0}, "lowest_empty_state_shares": {"Si": 0.0, "O": 0.28, "Hf": 0.02, "Be": 0.0, "V": 0.69}, "threshold_shift_V": -0.263, "largest_force_left_eV_per_angstrom": 0.262, "dopants": {"Be": {"effective_coordination_number": 3.38, "oxygen_bond_angstrom": 1.59, "share_of_its_oxygens_on_Si": 0.33, "share_of_its_oxygens_on_Hf": 0.56}, "V": {"effective_coordination_number": 3.96, "oxygen_bond_angstrom": 1.731, "share_of_its_oxygens_on_Si": 0.12, "share_of_its_oxygens_on_Hf": 0.81}}, "Si_O_Si_bridges": 42, "oxygens_on_one_Si": 12, "O_O_bonds": 0}, "structure_from_the_learned_potentials": {"cell_angstrom": [10.5, 10.5, 29.0], "elements": "Si O O O O Si Si O O O Si O Si O O Si Si O Si Si O O O O O O O Si O O Si O O O O O O O Si O Si Si O O Si O Si O O O O Si O O O O Si O O O Si O O Si O O Si O O Si Si Si O O O O Hf O O Hf Hf O O O O O Hf O O O O O Hf O O O Hf O O O O O O Hf O O Hf Hf Hf O O O O O Hf O O Hf Hf Hf O O Hf O O Hf O O O O Hf Hf O O Hf O Hf O Hf Hf O Hf Hf O O O Be Be V O O O O O O O O Be O O Be V O V V O", "tags": "1111101001001000110101010100110100111100100110101001001000011110010110111121112112111211121211222122111121221212211111122222212121221122221222221111111111111111111111", "positions_angstrom": [[10.044, 2.523, 11.895], [7.019, 8.832, 12.284], [1.394, 1.01, 17.608], [0.122, 9.778, 12.245], [1.029, 6.106, 12.873], [1.683, 9.349, 5.977], [9.208, 6.789, 9.66], [3.358, 4.165, 8.572], [4.925, 0.256, 5.734], [8.321, 7.954, 10.323], [9.61, 0.079, 6.161], [5.833, 0.377, 8.201], [4.173, 4.156, 13.007], [0.012, 7.313, 8.853], [5.95, 8.423, 5.405], [5.747, 9.278, 8.471], [7.917, 1.872, 10.031], [3.892, 5.496, 12.141], [7.364, 8.308, 6.249], [4.91, 1.83, 10.956], [2.105, 6.207, 7.82], [6.478, 7.534, 14.576], [8.967, 1.576, 5.983], [0.797, 1.673, 11.359], [4.511, 8.769, 7.526], [5.798, 8.882, 9.989], [7.072, 8.589, 7.832], [4.584, 9.181, 5.931], [8.34, 0.442, 10.647], [4.479, 2.079, 17.076], [1.116, 0.447, 8.282], [4.735, 2.945, 12.107], [8.209, 4.13, 6.673], [3.106, 8.949, 5.254], [0.191, 3.924, 12.399], [3.95, 8.165, 11.698], [6.345, 2.174, 10.286], [4.935, 0.33, 11.589], [8.014, 2.541, 6.905], [8.266, 6.064, 8.574], [6.652, 4.134, 14.757], [0.682, 6.831, 7.448], [0.907, 7.991, 6.37], [8.901, 2.918, 10.836], [6.82, 8.034, 10.93], [1.533, 2.036, 8.267], [1.209, 0.102, 11.35], [8.243, 2.182, 8.477], [1.583, 5.135, 10.312], [2.145, 10.183, 7.289], [6.48, 2.259, 6.497], [4.042, 9.67, 12.3], [10.131, 0.107, 7.718], [10.202, 5.732, 6.792], [7.358, 5.205, 15.734], [7.892, 6.78, 6.08], [8.597, 5.654, 7.024], [3.987, 2.076, 7.307], [8.492, 9.428, 5.841], [9.679, 5.858, 10.886], [5.354, 8.578, 14.936], [3.808, 6.466, 9.74], [2.396, 6.074, 15.179], [5.31, 1.259, 6.938], [0.48, 10.253, 5.283], [3.67, 1.932, 9.891], [3.064, 2.584, 8.505], [1.279, 10.274, 9.761], [6.053, 6.626, 11.149], [2.675, 5.5, 9.14], [4.419, 6.693, 11.218], [0.545, 5.34, 11.563], [8.985, 0.037, 18.157], [9.043, 6.885, 15.546], [1.872, 9.452, 21.933], [4.472, 4.924, 17.404], [4.817, 8.696, 17.756], [4.284, 7.791, 15.968], [8.871, 9.452, 21.931], [2.2, 7.563, 16.337], [0.555, 4.27, 17.794], [3.622, 9.126, 23.745], [0.818, 0.459, 14.855], [9.248, 9.252, 14.178], [0.866, 8.422, 15.012], [1.868, 1.479, 21.731], [6.383, 1.113, 16.728], [9.215, 5.296, 17.854], [2.307, 3.356, 18.881], [5.371, 4.2, 21.931], [0.072, 0.236, 20.037], [8.872, 4.204, 21.935], [1.891, 6.856, 19.615], [3.001, 8.101, 18.418], [3.621, 1.433, 23.685], [0.12, 6.685, 23.696], [3.623, 0.065, 22.215], [8.595, 8.055, 18.556], [7.122, 6.684, 23.691], [1.872, 4.204, 21.93], [1.441, 6.148, 17.759], [7.12, 0.484, 20.242], [10.328, 4.44, 15.828], [5.396, 1.486, 19.648], [0.124, 3.874, 23.744], [0.218, 8.067, 19.87], [5.371, 7.98, 23.321], [0.12, 0.067, 22.216], [5.323, 5.414, 19.26], [7.12, 3.874, 23.746], [2.834, 9.748, 16.277], [0.12, 9.128, 23.744], [8.869, 1.48, 21.734], [3.493, 0.703, 19.991], [1.32, 4.731, 14.384], [3.536, 5.73, 20.093], [10.295, 2.751, 19.038], [8.762, 1.472, 19.498], [8.958, 6.332, 19.539], [8.871, 7.98, 23.322], [8.872, 6.731, 21.737], [3.623, 6.684, 23.693], [5.371, 2.728, 23.321], [5.369, 1.479, 21.735], [0.121, 1.434, 23.688], [1.675, 1.549, 19.555], [7.12, 9.125, 23.746], [6.371, 2.63, 15.351], [5.369, 6.727, 21.738], [5.921, 9.676, 16.037], [8.871, 2.729, 23.32], [1.87, 7.981, 23.325], [9.428, 1.641, 13.143], [7.238, 5.372, 20.05], [0.122, 5.319, 22.222], [5.372, 9.45, 21.929], [3.622, 5.318, 22.22], [7.122, 1.433, 23.692], [8.503, 10.07, 12.479], [7.122, 5.316, 22.219], [1.87, 6.731, 21.74], [1.872, 2.729, 23.317], [7.123, 0.067, 22.218], [3.621, 3.875, 23.745], [2.226, 3.694, 16.477], [4.931, 3.382, 19.329], [7.536, 6.717, 15.228], [9.791, 8.065, 14.995], [3.596, 3.475, 17.525], [7.828, 3.626, 13.728], [0.49, 8.937, 17.368], [5.477, 10.497, 18.289], [4.54, 9.416, 13.82], [7.075, 0.775, 13.459], [5.782, 7.224, 18.499], [0.254, 5.441, 20.017], [7.161, 2.074, 18.318], [0.308, 9.642, 13.954], [8.296, 1.199, 15.776], [5.296, 4.636, 14.085], [9.055, 5.424, 16.224], [1.299, 10.361, 16.34], [2.805, 3.663, 13.675], [9.899, 9.151, 18.694], [7.991, 1.901, 14.271], [2.556, 10.299, 12.182]]}, "structure_after_r2SCAN": {"cell_angstrom": [10.5, 10.5, 29.0], "elements": "Si O O O O Si Si O O O Si O Si O O Si Si O Si Si O O O O O O O Si O O Si O O O O O O O Si O Si Si O O Si O Si O O O O Si O O O O Si O O O Si O O Si O O Si O O Si Si Si O O O O Hf O O Hf Hf O O O O O Hf O O O O O Hf O O O Hf O O O O O O Hf O O Hf Hf Hf O O O O O Hf O O Hf Hf Hf O O Hf O O Hf O O O O Hf Hf O O Hf O Hf O Hf Hf O Hf Hf O O O Be Be V O O O O O O O O Be O O Be V O V V O", "tags": "1111101001001000110101010100110100111100100110101001001000011110010110111121112112111211121211222122111121221212211111122222212121221122221222221111111111111111111111", "positions_angstrom": [[10.014, 2.722, 11.864], [7.052, 8.897, 12.313], [1.106, 1.908, 17.559], [0.011, 10.025, 12.306], [1.043, 6.311, 12.819], [1.683, 9.349, 5.977], [9.186, 6.828, 9.651], [3.358, 4.165, 8.572], [4.925, 0.256, 5.734], [8.283, 7.992, 10.29], [9.61, 0.079, 6.161], [5.833, 0.377, 8.201], [4.087, 4.322, 13.026], [0.012, 7.313, 8.853], [5.95, 8.423, 5.405], [5.747, 9.278, 8.471], [7.865, 2.021, 10.034], [3.792, 5.621, 12.116], [7.364, 8.308, 6.249], [4.868, 1.959, 10.985], [2.105, 6.207, 7.82], [6.285, 8.067, 14.81], [8.967, 1.576, 5.983], [0.728, 1.824, 11.313], [4.511, 8.769, 7.526], [5.789, 8.938, 10.005], [7.072, 8.589, 7.832], [4.584, 9.181, 5.931], [8.251, 0.602, 10.687], [4.322, 2.969, 17.35], [1.116, 0.447, 8.282], [4.581, 3.053, 12.151], [8.209, 4.13, 6.673], [3.106, 8.949, 5.254], [0.189, 4.08, 12.412], [3.934, 8.3, 11.749], [6.297, 2.358, 10.318], [4.923, 0.446, 11.579], [8.014, 2.541, 6.905], [8.266, 6.064, 8.574], [6.592, 4.443, 14.759], [0.682, 6.831, 7.448], [0.907, 7.991, 6.37], [8.865, 3.085, 10.798], [6.813, 8.101, 10.954], [1.533, 2.036, 8.267], [1.121, 0.247, 11.347], [8.243, 2.182, 8.477], [1.569, 5.166, 10.306], [2.145, 10.183, 7.289], [6.48, 2.259, 6.497], [3.973, 9.835, 12.295], [10.131, 0.107, 7.718], [10.202, 5.732, 6.792], [7.244, 5.606, 15.662], [7.892, 6.78, 6.08], [8.597, 5.654, 7.024], [3.987, 2.076, 7.307], [8.492, 9.428, 5.841], [9.669, 5.949, 10.904], [5.185, 9.138, 15.104], [3.769, 6.533, 9.745], [2.332, 6.615, 15.161], [5.31, 1.259, 6.938], [0.48, 10.253, 5.283], [3.646, 1.975, 9.907], [3.064, 2.584, 8.505], [1.21, 10.322, 9.784], [6.0, 6.721, 11.203], [2.675, 5.5, 9.14], [4.366, 6.82, 11.224], [0.556, 5.46, 11.557], [8.232, 0.789, 18.264], [8.864, 7.349, 15.477], [1.446, 10.478, 21.95], [4.224, 5.869, 17.484], [4.312, 9.688, 17.804], [4.051, 8.464, 16.125], [8.444, 10.478, 21.949], [2.024, 8.107, 16.278], [0.336, 4.997, 17.778], [3.196, 10.152, 23.763], [0.692, 0.973, 14.804], [9.121, 9.758, 14.302], [0.725, 8.828, 14.97], [1.441, 2.506, 21.749], [6.543, 1.652, 16.934], [8.958, 5.984, 17.821], [1.983, 4.208, 18.957], [4.945, 5.227, 21.949], [-0.332, 1.227, 20.069], [8.446, 5.23, 21.952], [1.447, 7.76, 19.63], [2.505, 8.991, 18.487], [3.194, 2.459, 23.703], [-0.306, 7.711, 23.714], [3.196, 1.091, 22.232], [8.127, 8.639, 18.021], [6.695, 7.71, 23.708], [1.446, 5.23, 21.947], [1.136, 6.919, 17.767], [6.697, 1.52, 20.285], [10.174, 4.996, 15.825], [5.008, 2.449, 19.595], [-0.303, 4.9, 23.762], [-0.464, 8.933, 19.632], [4.944, 9.006, 23.339], [-0.306, 1.093, 22.233], [4.909, 6.445, 19.34], [6.693, 4.9, 23.764], [2.582, 10.439, 16.429], [-0.306, 10.154, 23.762], [8.442, 2.506, 21.752], [3.131, 1.59, 19.994], [1.318, 5.152, 14.478], [3.074, 6.686, 20.118], [9.964, 3.606, 19.04], [8.435, 2.368, 19.602], [8.577, 7.121, 19.395], [8.444, 9.006, 23.34], [8.446, 7.758, 21.755], [3.196, 7.71, 23.711], [4.944, 3.755, 23.338], [4.942, 2.505, 21.752], [-0.306, 2.46, 23.705], [1.301, 2.413, 19.577], [6.693, 10.151, 23.763], [6.31, 2.973, 15.431], [4.942, 7.753, 21.755], [5.671, 10.351, 16.124], [8.445, 3.755, 23.338], [1.444, 9.007, 23.343], [9.343, 1.905, 13.128], [6.842, 6.332, 20.039], [-0.305, 6.345, 22.24], [4.946, 10.477, 21.947], [3.196, 6.344, 22.238], [6.695, 2.459, 23.71], [8.368, 10.307, 12.522], [6.695, 6.342, 22.237], [1.443, 7.758, 21.758], [1.445, 3.755, 23.335], [6.696, 1.093, 22.236], [3.194, 4.901, 23.763], [2.06, 4.443, 16.568], [4.505, 4.379, 19.444], [7.356, 7.158, 15.239], [9.649, 8.526, 15.021], [3.427, 4.352, 17.69], [7.768, 3.912, 13.733], [-0.098, 9.947, 17.134], [5.237, 11.344, 18.35], [4.388, 9.758, 13.85], [6.988, 1.058, 13.5], [5.27, 8.278, 18.68], [-0.162, 6.394, 20.072], [6.922, 3.032, 18.348], [0.184, 10.067, 14.007], [8.35, 1.662, 15.806], [5.249, 4.873, 14.029], [8.877, 5.928, 16.166], [1.079, 11.162, 16.392], [2.744, 3.958, 13.831], [9.229, 9.846, 18.38], [7.95, 2.205, 14.25], [2.487, 10.448, 12.136]]}, "run_times": ["melt and quench of 2 cells with the learned potential PET-MAD, 64 runs (166 atoms): 1,975 to 5,824 s each on 4 vCPUs (AMD EPYC, Intel Xeon).", "r²SCAN relaxation, 127 runs (166 atoms): 112 to 1,187 s each on 16 vCPUs (AMD EPYC, Intel Xeon).", "HSE06 single point, 4 runs (166 atoms): 580 to 856 s each on 16 vCPUs (AMD EPYC, Intel Xeon)."]}